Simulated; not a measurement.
{"formula": "GdNb2O6", "space_group": "P-1", "property": "effective masses", "method": {"name": "r²SCAN without spin–orbit coupling or phonons, as the bare bands' conductivity masses, averaged over each edge's carriers at 300 K", "program": "The DFT code and BoltzTraP2 26.3.1", "known_error": "We have no test on magnets or on bands as narrow as its electrons', whose masses depend strongly on the functional, and whose real carriers often hop as small polarons."}, "notes": ["A carrier's mass is the harmonic mean over directions.", "The distance to the next band is the least at one k-point, among the states within 0.1 eV of the edge.", "A density-of-states mass is that of one band with both spins which would hold as many carriers.", "Spin–orbit coupling on its heavy atoms can change the masses markedly.", "The moments are held in their order, which a real crystal may have lost at 300 K. Another order, even of nearly the same energy, can halve or double a heavy mass.", "Coordinates of k are in the reciprocal axes of the conventional cell.", "The remaining notes are on the crystal's structure and ground state.", "r²SCAN can choose the wrong magnetic order, or give one to a crystal that really has none."], "caution": "Some of these results are doubtful; see the notes after them.", "structure": {"cell": {"a": 5.432, "b": 6.836, "c": 7.71, "alpha": 73.98, "beta": 69.74, "gamma": 69.92}, "sites": [["Gd", "2i", 0.0159, 0.0195, 0.2308], ["Nb", "2i", 0.2538, 0.3673, 0.3477], ["Nb", "2i", 0.2772, 0.3827, 0.8366], ["O", "2i", 0.1387, 0.3869, 0.1217], ["O", "2i", 0.1654, 0.4341, 0.598], ["O", "2i", 0.1891, 0.1127, 0.9099], ["O", "2i", 0.1973, 0.1017, 0.4413], ["O", "2i", 0.3415, 0.6903, 0.2312], ["O", "2i", 0.3658, 0.6944, 0.7435]], "relaxed_in": "r²SCAN", "starting_structure": "a calculated one from the Alexandria database"}, "values": {"electron_mass_mₑ": 7.7, "electron_masses_by_direction_mₑ": {"at 22° from [10−1]": 5.8, "at 19° from a": 8.3, "at 25° from the normal to the ac plane": 10}, "electron_density_of_states_mass_mₑ": 6.6, "effective_density_of_conduction_states_at_300_K_per_cm3": 4.2e+20, "conduction_bottom_at": "near k = (0.31, 0.12, 0.56)", "distance_to_the_next_conduction_band_of_its_spin_eV": 0.01, "distance_to_the_conduction_bottom_of_the_other_spin_eV": 0.12, "hole_mass_mₑ": 2.3, "hole_masses_by_direction_mₑ": {"at 4° from c": 0.94, "at 27° from a": 5.2, "at 13° from the normal to the ac plane": 14}, "hole_density_of_states_mass_mₑ": 3.4, "effective_density_of_valence_states_at_300_K_per_cm3": 1.6e+20, "valence_top_at": "zone-boundary point k = (0.5, 0.5, 0.5)", "distance_to_the_next_valence_band_of_its_spin_eV": 0.13, "distance_to_the_valence_top_of_the_other_spin_eV": "over 3"}, "ground_state": {"method": "r²SCAN", "program": "dft", "energy_above_hull_meV_per_atom": 87, "magnetic_order": "ferromagnetic", "kind_of_order_is_decided_in_this_method": false}, "notes_on_the_results": {"notes": ["Holes, whose edge lies at the zone-boundary point k = (0.5, 0.5, 0.5): 0.94 mₑ at 4° from c, 5.16 at 27° from a and 14.0 at 13° from the normal to the ac plane, with a harmonic mean of 2.26. Their density-of-states mass, that of one band with both spins which would hold as many carriers as all their valleys do, is 3.45 mₑ. At the edge's own wavevector, the next band of its spin lies 0.29 eV lower. Among the states within 0.1 eV of the edge, that vertical distance falls to about 0.13 eV. The other spin's edge lies about 4.10 eV lower.", "The gap of these bands, 0.37 eV, is well under HSE06's, 1.28, but HSE06 can overstate the gaps of such compounds, so either may be the nearer.", "The real crystal may be a metal, without these band edges.", "The remaining notes are on the crystal's structure and ground state.", "The crystal's relaxation began in space group C2/m with 9 atoms in the primitive cell, and didn't keep that symmetry.", "The magnetic order is undecided, since an order that lay near or below parallel spins in rougher runs has no final run on this structure.", "Without a U, the gap in r²SCAN of a compound with moments on an open d shell can be several times too narrow."]}, "run_times": {"this_property": ["r²SCAN single point with band energies, 2 runs (18 atoms, 168 k-points, spin-polarised): 1.9 min (bands at 2 k-points) and 2.8 min (bands at 122 k-points) on 4 vCPUs (Intel Xeon).", "r²SCAN single point with band energies, 4 runs (18 atoms, 168 k-points, spin-polarised): from 59 s (bands at 270 k-points) to 1.9 min (bands at 302 k-points) on 16 vCPUs (Intel Xeon), summing to 5.2 min.", "BoltzTraP2, band interpolation and Boltzmann transport (18 atoms, 10 bands, 654 irreducible k-points): 19 s on 4 vCPUs (Intel Xeon).", "Together these used 1.7 vCPU-hours."]}}